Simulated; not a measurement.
{"formula": "Tm3AuO6", "space_group": "P-1", "property": "refractive index and optical absorption", "method": {"name": "r²SCAN by independent particles, moved to HSE06's gap, without excitons, local fields, phonons or spin–orbit coupling", "program": "our DFT code", "known_error": "We have no test with 4f electrons held in the core, and in our tests on 54 other crystals with direct gaps over 1.2 eV, it missed the refractive index measured below the gap by 3% on average."}, "notes": ["If p, d or f levels of Au form a band edge, spin–orbit coupling mixes them, which can brighten a weak or forbidden transition, though not one that parity forbids, and can shrink the spread between polarisations. The 4f electrons of Tm are held in the core, so every transition from or to them is missing, and the real crystal can absorb light below these onsets.", "If this gap lies between the filled and the empty d levels of Au, excitations within that shell can absorb light far below it.", "The onsets share the error of HSE06's gap. In our one test on a compound with trivalent Cu, Ag or Au, the mixed-valent AgO, HSE06's gap was a few tenths of an eV narrower than the measured one, though it often overstates other metals' gaps between d levels.", "Coordinates of k are in the reciprocal axes of the conventional cell.", "The remaining notes are on the crystal's structure and ground state.", "Tm is calculated as trivalent, with its 4f electrons held in the core, so their moment and levels are left out. Its PAW file is pslibrary's, regenerated with an added f projector that was set by agreement with VASP.", "Tm's empty 4f level may really lie below the conduction band, and narrow the gap.", "The gap in r²SCAN is usually too narrow, unless a real 4f level lies inside it.", "The ground state's values with spin–orbit coupling are our DFT code's without it, plus the changes that VASP finds in r²SCAN, since our DFT code can't add it with our PAW files that hold 4f electrons in the core."], "structure": {"cell": {"a": 3.491, "b": 5.457, "c": 6.934, "alpha": 89.6, "beta": 77.24, "gamma": 88.76}, "sites": [["Tm", "1a", 0, 0, 0], ["Tm", "2i", 0.3876, 0.5316, 0.263], ["Au", "1b", 0, 0, 0.5], ["O", "2i", 0.1286, 0.2008, 0.7154], ["O", "2i", 0.1679, 0.68, 0.6049], ["O", "2i", 0.4763, 0.2561, 0.0314]], "relaxed_in": "r²SCAN", "starting_structure": "a guess, made by putting other elements into another crystal's structure, and relaxing or resizing it with learned potentials"}, "values": {"refractive_index_at_long_wavelengths": 2.1, "electronic_permittivity": 4.39, "refractive_index_at_589_nm": 2.15, "refractive_index_at_589_nm_by_polarisation": {"at 37° from a": 1.96, "at 25° from c": 2.19, "at 12° from b": 2.29}, "birefringence_at_long_wavelengths": 0.283, "birefringence_at_589_nm": 0.333, "abbe_number": 25, "onset_of_direct_absorption_at_1_per_μm_eV": 3.72, "onset_above_band_gap_eV": 0.14, "onset_of_direct_absorption_at_10_per_μm_eV": 4.27, "direct_absorption_at_589_nm_per_μm": 0, "efficiency_of_an_ideal_solar_cell_0.5_μm_thick_by_direct_absorption_percent": 0.5}, "ground_state": {"method": "r²SCAN", "program": "our DFT code", "energy_above_hull_meV_per_atom": 0, "magnetic_order_without_4f_moments": "none"}, "notes_on_the_results": {"notes": ["Every transition is moved up by 1.23 eV, which makes the least direct gap 3.70 eV, as in HSE06. The band gap in HSE06 is 3.58 eV, and without phonons nothing is absorbed between the two.", "The transition across r²SCAN's least direct gap, at a point near k = (0.05, 0.47, −0.35), is weak: its Kane energy 2|p|²/m is 0.08 eV, as a mean over polarisations. No transition at that point up to 3.0 eV higher has a mean Kane energy of 1 eV.", "Some polarisation reaches 1 per μm at 3.70 eV, and at 4.10 eV all of them do, a spread of 0.40 eV. The first polarisation lies at 21° from c and the last at 42° from a, 77° apart.", "Up to 11 eV, the mean ε₂, smoothed by 0.1 eV, has peaks of 2.9 at 4.9 eV, 2.4 at 6.5 eV, 4.5 at 7.5 eV and 4.6 at 8.7 eV.", "In hindsight, the test on AgO probably shows no error of HSE06's."]}, "run_times": {"this_property": ["Our DFT code, HSE06 single point with band energies (10 atoms, 84 k-points, bands at 9 k-points): 4.0 min on 16 vCPUs (Intel Xeon).", "Our DFT code, r²SCAN single point with independent-particle optics (10 atoms, 128 k-points, 88 bands, k·p interpolation between the k-points): 92 s on 4 vCPUs (Intel Xeon).", "Our DFT code, r²SCAN single point with independent-particle optics (10 atoms, 128 k-points, 1 k-point for the optics, 30 empty bands): 36 s on 4 vCPUs (Intel Xeon).", "Together these used 73 vCPU-minutes."]}}